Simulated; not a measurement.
{"formula": "AgPt2F11", "space_group": "I4/mcm", "property": "relaxed structure and formation energy", "method": {"name": "r²SCAN", "program": "our DFT code", "known_error": "On oxides and halides in our tests, it missed measured formation enthalpies by 0.07 eV per atom and volumes by 1% on average. Its competing phases and elements may have used any of our builds. Put on one zero, their energies agreed within 0.13 meV per atom in nine of ten, but about one magnetic run in fifty ended in another state."}, "notes": ["The values with spin–orbit coupling rest on a further run, with no atom moved and the spins started along c. All the others leave it out. In our tests on six compounds, our DFT code and VASP differed by 0.01 eV per atom on average in the coupling's effect on the formation energy.", "The hull is built from a list of measured and predicted phases of these elements, in the same method. Most of those were relaxed by a learned potential and then loosely by DFT, which in a few left the potential's cell as it was.", "In our tests the cohesive energies of 22 transition metals missed by 0.4 eV per atom on average, and a compound carries its elements' errors in proportion.", "The states at the Fermi level are averaged over about 0.1 eV.", "A label such as F1 counts that element's sites, in the structure's order.", "The formation energy is relative to fcc Ag, fcc Pt and F₂ molecules.", "Our list of phases has no other structure of this formula, so none was compared.", "Without a U, r²SCAN can turn an insulating oxide or halide with moments into a metal.", "The magnetic orders were compared without spin–orbit coupling, which is strong on Pt, and can change which is lowest.", "r²SCAN can give a metal moments that are too large, or that the real one lacks, and can choose the wrong order."], "structure": {"cell": {"a": 8.946, "c": 10.196}, "sites": [["Ag", "4a", 0, 0, 0.25], ["Pt", "8h", 0.1603, 0.6603, 0], ["F", "4d", 0, 0.5, 0], ["F", "8h", 0.3069, 0.8069, 0], ["F", "32m", 0.0566, 0.232, 0.3678]], "relaxed_in": "r²SCAN", "before_relaxation": {"source": "a calculated one from the Alexandria database", "space_group": "Ibam", "cell": {"a": 9.084, "b": 9.179, "c": 10.412}, "sites": [["Ag", "4a", 0, 0, 0.25], ["Pt", "8j", 0.1584, 0.3411, 0], ["F", "4d", 0.5, 0, 0], ["F", "8j", 0.1966, 0.6949, 0], ["F", "16k", 0.0532, 0.2351, 0.1316], ["F", "16k", 0.2338, 0.0553, 0.3682]]}}, "values": {"formation_energy_eV_per_atom": -1.35, "energy_above_hull_meV_per_atom": 59, "cohesive_energy_eV_per_atom": 3.06, "band_gap_eV": 0.0, "states_at_fermi_level_per_eV_per_atom": 0.68, "unenhanced_sommerfeld_coefficient_mJ_per_K2_per_mol_of_atoms": 1.6, "density_g_per_cm3": 5.76, "volume_Å3_per_atom": 14.57, "magnetic_order": "ferromagnetic", "kind_of_order_is_decided_in_this_method": true, "net_moment_μB_per_formula_unit": 2.0, "formation_energy_with_spin_orbit_eV_per_atom": -1.392, "band_gap_with_spin_orbit_eV": 0.0, "states_at_fermi_level_with_spin_orbit_per_eV_per_atom": 0.59, "dimensions_of_bonding": 3, "is_polar": false, "nearest_neighbours_Å": {"Pt–F": 1.85, "Ag–F": 2.45}, "neighbours": {"Ag": "8 F at 2.45 Å", "Pt": "6 F (1 at 1.85, 4 at 1.90 and 1 at 2.03 Å) [PtF₆ octahedron]", "F1": "2 Pt at 2.03 Å (180° apart)", "F2": "1 Pt at 1.85 Å", "F3": "1 Pt at 1.90 Å and 1 Ag at 2.45 Å (Pt–F–Ag 151°)"}, "lowest_mixture_of_other_formulas": [{"formula": "AgPtF6", "space_group": "P-1", "share_of_atoms": 0.571, "formation_energy_eV_per_atom": -1.478, "structure_is_from": "the Materials Project"}, {"formula": "PtF6", "space_group": "Pnma", "share_of_atoms": 0.25, "formation_energy_eV_per_atom": -1.229, "structure_is_from": "the Materials Project"}, {"formula": "PtF4", "space_group": "Fdd2", "share_of_atoms": 0.179, "formation_energy_eV_per_atom": -1.44, "structure_is_from": "the Materials Project"}], "energy_above_that_mixture_meV_per_atom": 59}, "notes_on_the_results": {"notes": ["DFT reaches this structure both by itself and after a learned potential has taken the relaxation's first steps. No distortion of lower symmetry was looked for, except any that an order of spins or orbitals brings, so the crystal may be unstable against one.", "The crystal's relaxation began in space group Ibam with 28 atoms in the primitive cell, and ended within 0.03 Å of the higher symmetry of space group I4/mcm.", "Through its 8 F, Ag shares corners with 8 Pt. Through its 6 F, Pt shares corners with 4 Ag and 1 Pt (Pt–F–Pt 180°).", "Any gap is under 0.05 eV. Its Fermi level lies about 0.2 eV below a gap of about 1.7 eV, with 4 holes between them for every 28 atoms.", "Spin–orbit coupling takes its largest spin moment from 0.32 to 0.20 μB."]}, "run_times": {"relaxation_and_ground_state": ["The learned potential PET-MAD, first guess at the structure, which DFT may not use (28 atoms): 12 s on 4 vCPUs (AMD EPYC).", "Our DFT code, r²SCAN single point, 3 runs (28 atoms): from 17 s (4×4×4 k-mesh, light settings) to 25 s (3×3×3 k-mesh, spin-polarised) on 4 vCPUs (AMD EPYC), summing to 64 s.", "Our DFT code, r²SCAN single point, 12 runs (spin-polarised, light settings): from 14 s (28 atoms, 4×4×4 k-mesh) to 36 s (56 atoms, 36 k-points) on 16 vCPUs, summing to 5.1 min.", "Our DFT code, r²SCAN relaxation, 9 runs: from 26 s (28 atoms, 108 k-points, 8 steps) to 1.7 min (56 atoms, 108 k-points, spin-polarised, 2 steps) on 16 vCPUs (AMD EPYC), summing to 8.7 min.", "Our DFT code, r²SCAN single point with band energies, 2 runs (28 atoms, 6×6×6 k-mesh, spin-polarised): 42 s (bands at 4 k-points) and 56 s (bands at 95 k-points) on 16 vCPUs (AMD EPYC).", "Our DFT code, r²SCAN single point with density of states (28 atoms, 4×4×4 k-mesh, 8×8×8 k-mesh for the density of states, spin-polarised): 81 s on 16 vCPUs (AMD EPYC).", "Our DFT code, r²SCAN+SOC single point with density of states (28 atoms, 4×4×4 k-mesh, 8×8×8 k-mesh for the density of states): 2.1 min on 16 vCPUs (AMD EPYC).", "Together these used 5.1 vCPU-hours."]}}